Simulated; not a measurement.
{"formula": "Ag4PdF7", "space_group": "P1", "property": "band gap", "method": {"name": "HSE06, without phonons or spin–orbit coupling", "program": "dft", "known_error": "In our one test on a magnet of a 4d or 5d metal HSE06's gap was about 2 eV wider than the measured one, and in 44 magnetic insulators of 3d metals it missed by 0.7 eV on average."}, "notes": ["The least direct gap is taken within one spin.", "HSE06's band edges were sought on its k-mesh, at points where the ground state's bands lie at or near their edges, and where its own levels pointed to a narrower gap. So a place that symmetry doesn't fix is usually taken from those bands, and is only rough.", "Coordinates of k are in the reciprocal axes of the conventional cell.", "The remaining notes are on the crystal's structure and ground state.", "r²SCAN can choose the wrong magnetic order, or give one to a crystal that really has none."], "caution": "The crystal's structure or ground state is in some doubt; see the notes after the results.", "structure": {"cell": {"a": 3.258, "b": 5.767, "c": 9.693, "alpha": 72.96, "beta": 81.81, "gamma": 83.55}, "sites": [["Ag", "1a", 0, 0, 0], ["Ag", "1a", 0.0721, 0.5686, 0.8119], ["Ag", "1a", 0.3186, 0.8503, 0.3872], ["Ag", "1a", 0.6452, 0.4347, 0.184], ["Pd", "1a", 0.6856, 0.211, 0.6048], ["F", "1a", 0.1483, 0.4775, 0.5658], ["F", "1a", 0.2242, 0.9471, 0.6417], ["F", "1a", 0.3614, 0.1584, 0.1388], ["F", "1a", 0.5274, 0.678, 0.9733], ["F", "1a", 0.5933, 0.2394, 0.8202], ["F", "1a", 0.7556, 0.1856, 0.3901], ["F", "1a", 0.9366, 0.6956, 0.2447]], "relaxed_in": "r²SCAN", "starting_structure": "a calculated one from the Alexandria database"}, "values": {"band_gap_eV": 1.39, "gap_type": "indirect", "valence_top_at": "zone-boundary point k = (0.5, 0.5, 0.5)", "conduction_bottom_at": "near k = (−0.1, 0.18, 0.16)", "least_direct_gap_eV": 1.47, "least_direct_gap_at": "zone-boundary point k = (0.5, 0.5, 0.5)"}, "ground_state": {"method": "r²SCAN", "program": "dft", "energy_above_hull_meV_per_atom": 33, "band_gap_eV": 0.42, "magnetic_order": "ferrimagnetic", "kind_of_order_is_decided_in_this_method": false}, "notes_on_the_results": {"notes": ["Both edges belong to the majority spin.", "The remaining notes are on the crystal's structure and ground state.", "The crystal's relaxation began in space group Cm with 12 atoms in the primitive cell, and didn't keep that symmetry.", "The magnetic order is undecided, since the lowest states are too close to rank with confidence.", "The gap depends on the order: in r²SCAN and on the same k-points, another state, with opposed spins and no net moment, has a gap that is 0.12 eV wider."]}, "run_times": {"this_property": ["HSE06 single point with band energies (12 atoms, 48 k-points, bands at 6 k-points, spin-polarised): 49 s on 16 vCPUs (AMD EPYC)."]}}